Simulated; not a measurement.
{"material": "amorphous La₂O₃", "defect": "interstitial H", "method": "These results are calculated by density functional theory, in the hybrid HSE06 unless a key names another functional. The film is modelled by 6 periodic cells, with no surface, which were chosen from 9 for a low energy and a wide gap. First the learned potential PET-MAD-S 1.6 quenched them from the melt at about 400 K/ps, with springs to keep hot anions from pairing. r²SCAN then aged each by keeping whichever of over 100 local disturbances lowered it, and r²SCAN+rVV10 relaxed it to zero stress. Plain r²SCAN then relaxed its atoms once more. Each site is a random hollow of a cell. The film only relaxes about the defect, and isn't melted or annealed with it, so an impurity that was there during growth may be bonded otherwise. The search can move the defect by a bond or more, and to another place at each charge. Our plane-wave PAW DFT code relaxed each charge at fixed volume and spin, first in r²SCAN (500 eV) from distorted starts and from the neighbouring charges' structures, and then in HSE06 (450 eV) from the best of those, at Γ. Spin–orbit coupling and zero-point motion are left out. Charged cells have Kumagai and Oba's correction, and vertical levels that of Gake et al., both in our own code, with the film's dielectric constants from perturbation theory in r²SCAN, at Γ in one to three of its cells.", "known_error": "In our tests, mostly on vacancies, H and main-group guests in oxides and nitrides, a site's thermodynamic level in HSE06 moved by 0.05 eV in VASP at the same structures (root mean square), by 0.2 in a cell four times as large, and by 0.2 with 60% more starts, which moved a mean of six sites by 0.1. Most hardly moved, and a few by 1 eV or more. Those starts moved HSE06's vertical levels by 0.4 eV, and formation energies in both HSE06 and r²SCAN by 0.2, apart from two sites in Si₃N₄. Where we compared them, HSE06's gaps of such cells lay from about 1.5 eV under measured ones (SiO₂ and AlN) to about 1 over (Nb₂O₅), so whether a level near an edge is in a real film's gap isn't settled.", "check_against_measurements": "In HSE06, eleven vertical levels in amorphous oxides were 0.9 eV from measured absorption, photoemission and detrapping energies (root mean square), which misses our bar of 0.6, though an absorption also has the attraction that these leave out. The error in a change was 1.2 eV, against 2.1 for predicting none. HSE06's thermodynamic levels in two silicate glasses failed against redox potentials in melts: under 80% of pairs were in order, and changes were worse than predicting none. A melt compensates each charge and these cells don't, and the errors follow the defect's charge, by about 1 eV for each unit.", "definitions": "A level is the Fermi level at which two relaxed charges are equal in energy, whatever barrier lies between them. A vertical level keeps the atoms of its first charge, and has no attraction between electron and hole. Each method's edges are its own highest filled and lowest empty levels of the same cell with nothing added. They can be tail states, and they and the film's own traps can lie on the miscoordinated atoms that a fast quench leaves. U is the level at which a charge gains an electron less that at which it loses one. It is given only at sites where every carrier is on or beside the defect, so its mean needn't be the difference of the mean levels. A carrier counts as spread if under about half of it lies in a sphere of 15 atoms' volume. So small a cell can't hold a shallow, hydrogen-like state. A state with no unpaired electron is spin-restricted. Each method has its own state of each charge, which is the lowest that it found, except that one with a spread carrier has to be 0.7 eV lower to count, and one with a carrier trapped elsewhere 0.5 eV. Charges that weren't tried can be lower, as the film itself can trap further carriers. A bond is any contact within 0.45 Å of the covalent radii's sum that no third atom bridges at over 80°. Formation energies have the Fermi level at the method's own valence edge, and exchange atoms with H₂ molecules. They leave out what the glass itself gained, where undoing the defect shows a gain. An atom's spin or share is that in its Voronoi cell.", "charges_tried": ["+1", "0", "−1"], "site": "2 of 12", "place_angstrom": [5.52, 2.02, 11.31], "the_host_cells_atoms_by_number_of_bonds_in_r2scan": {"La": {"5": 3, "6": 22, "7": 17}, "O": {"3": 2, "4": 45, "5": 16}}, "structure_before_relaxing_made_from_the_r2scan_host": {"lattice_angstrom": [[12.335, 0.01, 0.877], [-0.002, 11.913, -0.196], [0.878, -0.191, 12.396]], "positions_angstrom": {"La1": [11.72, 5.11, 2.46], "La2": [-0.55, 11.29, 6.89], "La3": [0.9, 1.71, 1.1], "La4": [11.91, 8.24, 10.0], "La5": [2.47, 1.95, 6.88], "La6": [9.35, 4.81, 5.57], "La7": [5.28, 7.83, 4.28], "La8": [2.35, 6.82, 10.93], "La9": [1.89, 8.21, 2.51], "La10": [5.73, 7.85, 12.79], "La11": [8.53, 6.84, 8.87], "La12": [2.26, 8.27, 6.53], "La13": [7.99, 1.18, 5.45], "La14": [11.58, 1.24, 11.37], "La15": [8.39, 9.95, 6.96], "La16": [6.01, 4.24, 5.28], "La17": [12.45, 4.73, 8.74], "La18": [10.78, 10.87, 4.15], "La19": [6.68, 4.96, 1.93], "La20": [8.9, 7.6, 3.57], "La21": [12.09, 2.6, 5.4], "La22": [7.6, 1.67, 12.26], "La23": [9.28, 2.29, 2.24], "La24": [8.81, 10.61, 10.52], "La25": [4.78, 1.64, 3.23], "La26": [5.71, 0.94, 9.25], "La27": [4.99, 11.0, 5.89], "La28": [4.18, 5.23, 8.03], "La29": [11.47, 10.15, 0.89], "La30": [1.86, 11.37, 3.78], "La31": [7.36, 10.86, 2.18], "La32": [6.46, 4.61, 10.71], "La33": [4.02, 11.33, 0.02], "La34": [5.31, 8.68, 8.92], "La35": [8.42, 8.11, 0.33], "La36": [2.36, 10.85, 9.66], "La37": [3.16, 4.82, 1.18], "La38": [2.68, 2.66, 10.33], "La39": [10.42, 4.86, 11.69], "La40": [9.26, 2.66, 8.71], "La41": [11.43, 7.8, 6.16], "La42": [2.6, 4.99, 4.57], "O43": [13.7, 0.99, 9.83], "O44": [10.68, 9.62, 11.58], "O45": [9.04, 0.3, 3.48], "O46": [5.75, 0.48, 1.49], "O47": [4.12, 3.51, 6.28], "O48": [9.9, 0.02, 6.37], "O49": [3.83, 12.54, 10.68], "O50": [4.22, 10.81, 8.15], "O51": [10.41, 9.34, 8.23], "O52": [6.82, 8.51, 2.63], "O53": [7.16, 2.91, 3.63], "O54": [9.44, 6.22, 1.58], "O55": [1.07, 9.84, 7.94], "O56": [4.53, 5.93, 11.65], "O57": [6.68, -0.18, 10.95], "O58": [13.6, 3.72, 6.82], "O59": [6.92, 11.98, 7.09], "O60": [12.28, 0.83, 3.84], "O61": [8.77, 4.7, 9.81], "O62": [4.46, 9.42, 14.0], "O63": [2.85, 0.79, 2.04], "O64": [1.49, 7.08, 4.57], "O65": [8.97, 3.46, 13.06], "O66": [13.6, 8.9, 11.7], "O67": [9.36, 6.72, 6.78], "O68": [0.82, 0.82, 5.74], "O69": [2.44, 3.52, 12.39], "O70": [7.61, 9.08, 9.07], "O71": [3.99, 6.8, 2.36], "O72": [4.2, 6.32, 5.82], "O73": [7.81, 3.28, 6.62], "O74": [9.55, 9.46, 2.18], "O75": [2.21, 4.11, 8.59], "O76": [9.97, 7.04, 10.69], "O77": [10.15, 0.45, 9.63], "O78": [0.04, 12.14, -0.8], "O79": [4.74, 3.26, 9.47], "O80": [6.17, 6.3, 8.95], "O81": [8.75, 0.69, 0.34], "O82": [6.63, 6.41, 0.06], "O83": [4.5, 4.07, 3.35], "O84": [7.11, 6.02, 4.21], "O85": [11.06, 3.02, 0.91], "O86": [7.36, 2.37, 10.06], "O87": [0.24, 6.95, 7.19], "O88": [5.2, 3.7, 0.49], "O89": [6.73, 9.67, 0.01], "O90": [1.15, 6.62, 0.94], "O91": [3.41, 9.48, 4.81], "O92": [10.41, 3.51, 3.92], "O93": [3.61, 9.33, -1.38], "O94": [6.29, -0.03, 4.3], "O95": [11.18, 3.22, 10.17], "O96": [3.25, 7.37, 8.6], "O97": [12.62, 5.98, 11.01], "O98": [12.51, -1.95, 6.03], "O99": [9.59, 9.13, 5.15], "O100": [1.11, 3.88, 2.87], "O101": [6.24, 9.04, 6.2], "O102": [10.73, 3.74, 7.1], "O103": [12.7, 9.93, 2.89], "O104": [10.87, 6.38, 4.28], "O105": [3.54, 0.73, 5.07], "H106": [5.52, 2.02, 11.31]}}, "gap_in_hse06_ev": 4.82, "gap_in_r2scan_ev": 3.8, "levels": [{"charges": "+1/0", "above_valence_edge_in_hse06_ev": 4.53, "below_conduction_edge_in_hse06_ev": 0.29, "above_valence_edge_in_r2scan_ev": 3.73}, {"charges": "0/−1", "above_valence_edge_in_hse06_ev": 1.58, "below_conduction_edge_in_hse06_ev": 3.24, "above_valence_edge_in_r2scan_ev": 0.89}, {"charges": "+1/−1", "above_valence_edge_in_hse06_ev": 3.06, "below_conduction_edge_in_hse06_ev": 1.77, "above_valence_edge_in_r2scan_ev": 2.31}], "vertical_levels": [{"from_charge": "0", "to_charge": "+1", "above_valence_edge_in_hse06_ev": 2.77, "below_conduction_edge_in_hse06_ev": 2.05}], "u_by_charge_in_hse06_ev": {"0": -2.95}, "gained_by_the_glass_itself_in_hse06_ev": 0.26, "gained_by_the_glass_itself_in_r2scan_ev": 0.21, "states_in_hse06": [{"charge": "+1", "unpaired_electrons": 0, "carriers": "on or beside the defect", "lowest_of_the_charges_tried_at_fermi_levels": "below 3.06 eV", "formation_energy_in_hse06_ev": -3.4, "formation_energy_in_r2scan_ev": -2.57, "correction_included_in_hse06_ev": 0.04, "bonds_of_the_added_H": "O at 0.97 Å", "other_minima": [{"uncorrected_energy_over_this_in_hse06_ev": 0.49, "unpaired_electrons": 0}], "unpaired_electrons_tried_in_either_method": [0], "starts": {"HSE06": 2, "r²SCAN": 34}, "largest_force_ev_per_angstrom": 0.011, "relaxed_positions_of_atoms_that_moved_over_0.15_angstrom": {"La1": [11.59, 5.27, 2.49], "La3": [0.98, 1.44, 1.01], "La5": [2.46, 2.08, 7.1], "La6": [9.37, 4.68, 5.45], "La7": [5.35, 7.7, 4.56], "La8": [2.59, 7.35, 11.06], "La10": [5.97, 7.89, 13.28], "La14": [11.28, 1.26, 11.17], "La16": [5.9, 4.14, 5.59], "La17": [12.18, 4.73, 8.25], "La19": [6.54, 4.75, 2.18], "La21": [12.21, 2.51, 5.25], "La22": [7.29, 1.71, 12.23], "La23": [9.47, 2.19, 2.02], "La24": [8.58, 10.72, 10.64], "La26": [5.66, 1.03, 8.97], "La28": [4.01, 5.33, 8.31], "La29": [11.42, 10.37, 0.77], "La30": [1.91, 11.39, 3.97], "La31": [7.37, 10.99, 2.09], "La32": [6.51, 4.86, 10.83], "La33": [3.79, 11.17, 0.16], "La34": [5.42, 8.75, 9.06], "La35": [8.53, 8.17, 0.24], "La36": [2.28, 11.03, 9.44], "La37": [2.91, 4.66, 0.88], "La38": [1.37, 3.98, 10.56], "La39": [10.24, 4.85, 11.8], "La40": [9.05, 2.79, 8.68], "La42": [2.59, 5.09, 4.31], "O43": [12.89, 0.54, 9.8], "O44": [10.61, 9.7, 11.46], "O46": [5.6, 0.48, 1.47], "O47": [4.6, 3.18, 7.26], "O48": [9.86, -0.13, 6.28], "O49": [2.58, 11.49, 11.77], "O51": [10.45, 9.15, 8.05], "O52": [6.65, 8.48, 2.73], "O54": [9.51, 6.37, 1.54], "O55": [1.09, 9.79, 7.76], "O56": [3.89, 5.27, 10.84], "O57": [6.33, -0.1, 10.87], "O58": [13.69, 3.75, 6.6], "O60": [12.39, 0.6, 3.95], "O62": [4.39, 9.36, 14.18], "O63": [2.85, 0.67, 2.24], "O66": [13.52, 9.17, 11.5], "O67": [10.03, 6.06, 7.2], "O69": [2.73, 2.88, 12.05], "O71": [4.0, 6.59, 2.45], "O72": [4.2, 6.03, 5.93], "O74": [9.44, 9.51, 2.07], "O75": [1.96, 4.07, 8.36], "O77": [9.68, 0.62, 9.62], "O78": [-1.13, 12.68, -0.15], "O79": [3.33, 1.46, 9.5], "O81": [8.3, 0.63, 0.31], "O83": [4.54, 3.9, 3.67], "O84": [7.18, 5.95, 4.45], "O85": [11.02, 3.75, 0.68], "O86": [6.91, 2.64, 10.02], "O88": [5.09, 3.81, 0.59], "O90": [1.31, 6.51, 0.86], "O91": [3.53, 9.39, 4.94], "O92": [10.5, 3.47, 3.78], "O93": [3.77, 8.9, -1.12], "O95": [11.28, 3.42, 10.14], "O96": [3.36, 7.56, 8.64], "O97": [12.97, 6.13, 11.24], "O99": [9.53, 8.99, 5.18], "O100": [1.23, 3.93, 2.58], "O102": [10.73, 3.32, 6.92], "O103": [12.46, 9.61, 2.7], "O104": [10.66, 6.37, 4.32], "O105": [3.61, 0.77, 5.27], "H106": [3.23, 1.85, 10.39]}}, {"charge": "0", "unpaired_electrons": 1, "carriers": "on or beside the defect", "formation_energy_in_hse06_ev": 1.13, "formation_energy_in_r2scan_ev": 1.16, "bonds_of_the_added_H": "O at 0.98 Å", "atoms_with_most_spin": [{"atom": "H106", "spin": 0.32}, {"atom": "La28", "spin": 0.12, "from_the_added_atom_angstrom": 4.1, "bonds": "O at 2.30, O at 2.40, O at 2.40, O at 2.43, O at 2.44 Å"}], "other_minima": [{"uncorrected_energy_over_this_in_hse06_ev": -0.37, "unpaired_electrons": 1, "carriers": "some trapped elsewhere in the film"}, {"uncorrected_energy_over_this_in_hse06_ev": -0.21, "unpaired_electrons": 1, "carriers": "some trapped elsewhere in the film"}], "unpaired_electrons_tried_in_either_method": [1], "starts": {"HSE06": 3, "r²SCAN": 25}, "largest_force_ev_per_angstrom": 0.03, "relaxed_positions_of_atoms_that_moved_over_0.15_angstrom": {"La5": [2.74, 1.99, 6.79], "La10": [5.79, 7.88, 12.94], "La12": [2.38, 8.27, 6.64], "La14": [11.07, 1.07, 11.4], "La19": [7.09, 4.9, 1.94], "La20": [8.81, 7.73, 3.66], "La22": [7.35, 1.68, 12.2], "La23": [9.53, 2.2, 2.16], "La24": [8.5, 10.6, 10.54], "La26": [5.75, 1.24, 8.9], "La27": [5.04, 10.84, 5.78], "La28": [4.23, 5.1, 8.15], "La29": [11.39, 10.29, 0.82], "La31": [7.31, 10.97, 2.03], "La32": [6.66, 4.81, 10.89], "La33": [3.69, 11.32, 0.04], "La34": [5.3, 8.48, 9.1], "La36": [2.42, 10.7, 9.43], "La38": [1.96, 2.19, 10.2], "La39": [10.68, 4.81, 11.72], "La42": [2.48, 5.18, 4.43], "O43": [12.92, 0.37, 10.26], "O44": [10.58, 9.74, 11.5], "O46": [5.54, 0.44, 1.38], "O47": [4.84, 3.07, 7.04], "O49": [2.6, 12.09, 11.49], "O50": [4.0, 9.85, 7.76], "O52": [6.73, 8.41, 2.5], "O54": [9.27, 6.15, 1.63], "O55": [1.04, 9.74, 7.82], "O56": [4.63, 6.02, 11.76], "O57": [6.29, -0.02, 10.78], "O58": [13.8, 3.83, 6.79], "O60": [12.37, 0.84, 4.07], "O61": [8.93, 4.72, 9.85], "O63": [2.76, 0.73, 2.16], "O64": [1.41, 7.22, 4.54], "O65": [9.14, 3.26, 12.91], "O68": [0.85, 0.89, 5.92], "O69": [3.08, 3.09, 12.15], "O72": [4.28, 5.99, 5.89], "O73": [7.95, 3.23, 6.6], "O75": [2.29, 3.76, 8.6], "O77": [9.74, 0.5, 9.62], "O78": [-1.15, 12.56, 0.1], "O79": [3.38, 0.93, 8.81], "O81": [8.24, 0.48, 0.34], "O83": [4.3, 3.9, 3.64], "O85": [11.24, 3.52, 0.96], "O86": [7.19, 2.61, 9.98], "O88": [5.3, 3.82, 0.66], "O91": [3.52, 9.3, 4.78], "O93": [3.45, 9.28, -1.38], "O95": [11.39, 3.13, 10.2], "O96": [3.25, 7.12, 8.69], "O101": [6.58, 9.07, 5.67], "H106": [3.91, 2.95, 11.65]}}, {"charge": "−1", "unpaired_electrons": 0, "lowest_of_the_charges_tried_at_fermi_levels": "above 3.06 eV", "formation_energy_in_hse06_ev": 2.71, "formation_energy_in_r2scan_ev": 2.05, "correction_included_in_hse06_ev": 0.01, "bonds_of_the_added_H": "La at 2.52, La at 2.57, La at 2.58, La at 2.63 Å", "other_minima": [{"uncorrected_energy_over_this_in_hse06_ev": 2.63, "unpaired_electrons": 0}], "unpaired_electrons_tried_in_either_method": [0], "starts": {"HSE06": 2, "r²SCAN": 25}, "largest_force_ev_per_angstrom": 0.039, "relaxed_positions_of_atoms_that_moved_over_0.15_angstrom": {"La3": [0.91, 1.6, 1.23], "La5": [2.72, 1.98, 6.88], "La8": [2.36, 6.97, 10.99], "La12": [2.37, 8.3, 6.66], "La14": [11.26, 1.2, 11.37], "La17": [12.62, 4.75, 8.77], "La19": [6.99, 4.94, 1.94], "La21": [12.2, 2.66, 5.51], "La22": [7.38, 1.7, 12.22], "La23": [9.45, 2.21, 2.13], "La24": [8.55, 10.67, 10.55], "La26": [5.87, 1.31, 8.85], "La27": [5.05, 10.86, 5.84], "La28": [4.24, 5.12, 8.14], "La29": [11.35, 10.3, 0.83], "La30": [1.84, 11.39, 3.95], "La31": [7.32, 10.96, 2.06], "La32": [6.65, 4.79, 10.84], "La33": [3.78, 11.29, 0.06], "La34": [5.3, 8.5, 9.11], "La36": [2.45, 10.77, 9.45], "La38": [2.43, 2.31, 10.36], "La39": [10.59, 4.86, 11.74], "La40": [9.32, 2.83, 8.71], "La42": [2.52, 5.17, 4.41], "O43": [13.1, 0.56, 10.26], "O44": [10.57, 9.75, 11.5], "O46": [5.59, 0.45, 1.42], "O47": [4.85, 3.07, 7.02], "O49": [2.78, 12.15, 11.51], "O50": [3.99, 9.84, 7.78], "O52": [6.71, 8.39, 2.49], "O54": [9.19, 6.21, 1.63], "O57": [6.36, 0.01, 10.78], "O58": [13.85, 3.84, 6.82], "O60": [12.41, 0.81, 4.14], "O63": [2.81, 0.69, 2.21], "O65": [9.03, 3.34, 12.92], "O68": [0.86, 0.88, 5.96], "O69": [2.66, 3.22, 12.39], "O71": [3.88, 6.73, 2.46], "O72": [4.32, 6.0, 5.87], "O73": [7.97, 3.22, 6.61], "O75": [2.33, 3.84, 8.63], "O77": [9.89, 0.52, 9.63], "O78": [-1.09, 12.58, 0.09], "O79": [3.6, 0.9, 8.82], "O81": [8.31, 0.54, 0.36], "O83": [4.35, 3.88, 3.64], "O85": [10.99, 3.58, 0.91], "O86": [7.3, 2.62, 10.02], "O88": [5.27, 3.81, 0.62], "O91": [3.52, 9.35, 4.81], "O96": [3.24, 7.14, 8.68], "O101": [6.56, 9.06, 5.7], "O102": [10.87, 3.84, 7.14], "H106": [4.69, 3.37, 9.99]}}]}